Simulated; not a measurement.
{"formula": "Ni2IrPd", "space_group": "R-3m", "property": "orbital make-up of the electronic states", "method": {"name": "r²SCAN, with Löwdin's projections of the states", "program": "our DFT code", "known_error": "In our tests on 61 crystals, our DFT code and VASP agreed within 0.05 eV on a centre and 1 point on a share nine times in ten, but another choice of orbitals often changes a share by 10 to 60% of itself, and typically moves a centre by 0.1 eV, or by 0.3 for an early metal's d and 0.7 for a metal's p."}, "notes": ["Our DFT code projects the states on free atoms' orbitals, made orthogonal by Löwdin's method, and our own script averages over energy, so counts and shares are approximate.", "A shell's centre is the mean energy of the middle 80% of its filled states, over all its element's atoms, and its marks are the means around their 10% and 90% points. Its count includes its share of the bonds, so a formally empty shell has one too.", "Energies are from the Fermi level, and states are counted down to −12 eV. A shell may have gaps between its marks, so its centre is a mean and needn't be a level. Weight in a distant band can pull a mark far out, and the centre too.", "Densities of states are of both spins, and are converged to about 5%, except beside narrow peaks and in dips. Those at the Fermi level are averaged over about 0.1 eV, so beside a steep edge they take in its tail.", "The rest of the states lies in shells that aren't named, such as most elements' outer s, or in no orbital, as between the atoms. Most metals' empty p shells aren't projected on, so their neighbours' counts and shares take in part of that weight.", "These states are calculated without spin–orbit coupling, which would split Ir 5d.", "The remaining notes are on the crystal's structure and ground state.", "r²SCAN can give a metal moments that are too large, or that the real one lacks, and can choose the wrong order."], "values": {"filled_shells": {"Ni 3d": {"electrons_per_atom": 8.7, "centre_eV": -2.14, "lower_mark_eV": -4.2, "upper_mark_eV": -0.7}, "Ir 5d": {"electrons_per_atom": 8.0, "centre_eV": -3.74, "lower_mark_eV": -6.4, "upper_mark_eV": -0.8}, "Pd 4d": {"electrons_per_atom": 9.3, "centre_eV": -3.27, "lower_mark_eV": -5.3, "upper_mark_eV": -1.0}}, "states_at_the_fermi_level_per_eV_per_atom": 0.78, "mean_states_per_eV_per_atom_in_ranges_from_the_fermi_level": {"−1.5 to 0 eV": 1.57, "−0.3 to 0 eV": 0.79, "0 to 0.3 eV": 0.87, "0 to 1.5 eV": 0.69}, "shares_at_the_fermi_level_percent": {"Ni 3d": 46, "Ir 5d": 23, "Pd 4d": 18, "the rest": 13}, "states_at_the_fermi_level_per_eV_per_atom_of_its_element": {"Ni 3d": 0.71, "Ir 5d": 0.72, "Pd 4d": 0.55}}, "structure": {"cell": {"a": 2.67, "c": 25.027}, "sites": [["Ni", "6c", 0, 0, 0.2512], ["Ir", "3a", 0, 0, 0], ["Pd", "3b", 0, 0, 0.5]], "relaxed_in": "r²SCAN", "starting_structure": "a calculated one from the Alexandria database"}, "ground_state": {"method": "r²SCAN", "program": "our DFT code", "energy_above_hull_meV_per_atom": 56, "magnetic_order": "antiferromagnetic"}, "notes_on_the_results": {"notes": ["Within 1.5 eV of the Fermi level the density of states, per eV and atom and averaged over about 0.1 eV, is highest (2.40) at −1.30 eV. Within 1.5 eV of the Fermi level it is lowest (0.32) at +1.20 eV."]}, "run_times": {"this_property": ["Our DFT code, r²SCAN single point with density of states (8 atoms, 15×15×15 k-mesh, 28×28×28 k-mesh for the density of states, spin-polarised): 14 min on 16 vCPUs (Intel Xeon)."]}}